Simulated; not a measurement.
{"formula": "Ag2ZnSiS4", "space_group": "Pc", "property": "self-trapping of a carrier as a small polaron", "of": {"carrier": "hole"}, "method": {"name": "r²SCAN supercell at one k-point, searched from several distortions in PBEsol, with the carrier's self-interaction avoided by taking its energy from an orbital of the distorted, neutral cell and its forces from a run with a twentieth of it", "program": "VASP 6.6.1, with our DFT code for the permittivities", "known_error": "In 34 cases in oxides and halides, of which only three were free holes, it agreed with measurement on whether a carrier traps itself."}, "notes": ["Only a few of the crystal's bonds and sites were distorted, so a trap elsewhere isn't ruled out.", "The remaining notes are on the crystal's structure and ground state.", "r²SCAN puts Cu's and Ag's filled d levels too high, so such a compound's gap is typically 0.6 to 1.1 eV too narrow, and can close."], "structure": {"cell": {"a": 6.427, "b": 6.553, "c": 10.163, "beta": 128.8}, "sites": [["Ag", "2a", 0, 0.1536, 0], ["Ag", "2a", 0.234, 0.3205, 0.7475], ["Zn", "2a", 0.7418, 0.3142, 0.242], ["Si", "2a", 0.4979, 0.184, 0.4951], ["S", "2a", 0.1529, 0.1994, 0.4816], ["S", "2a", 0.4096, 0.3156, 0.2733], ["S", "2a", 0.6124, 0.1265, 0.0075], ["S", "2a", 0.8166, 0.3406, 0.7188]], "relaxed_in": "r²SCAN", "starting_structure": "a calculated one from the Materials Project"}, "values": {"trapping_energy_eV": 0.0}, "ground_state": {"method": "r²SCAN", "program": "our DFT code", "energy_above_hull_meV_per_atom": 0, "magnetic_order": "none"}, "notes_on_the_results": {"notes": ["The supercell has 64 atoms, and its images lie 12.1 Å apart. In that cell, at one mean-value k-point, away from Γ, VASP relaxed six starting distortions with PBEsol, in which none bound the hole, and then the likeliest of them with r²SCAN. In r²SCAN, at that k-point, the undistorted cell's highest filled orbital is 52% on S and 44% on Ag, counting only what lies within spheres about the atoms.", "No self-trapped hole was found. From the likeliest starting structure it spread too far to count as localised in both functionals, even when the forces that it exerts on the atoms were artificially increased. So the trapping energy is given as 0. A large polaron, wider than the cell, isn't ruled out.", "A starting distortion around a single atom was calculated for S and Ag, and for no other element. A lower state may have been missed, since the starting structures covered two of the four sites of S."]}, "run_times": {"this_property": ["Our DFT code, r²SCAN single point (16 atoms, 36 k-points): 14 s on 4 vCPUs (AMD EPYC).", "Our DFT code, r²SCAN DFPT Γ-point phonons, permittivity and Born charges with their ground state (16 atoms, 48 k-points, further k-points of its own for the field's response): 1.8 min on 16 vCPUs (AMD EPYC).", "pydefect, finite-size charge corrections, 2 runs: 2 s each on 4 vCPUs (AMD EPYC)."]}}